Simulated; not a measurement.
{"formula": "Al7BN8", "space_group": "Cm", "property": "a dopant's or impurity's charge states, levels and formation energy", "of": {"defect": "H on N's site", "site": ["N", "2a", 0.4203, 0, 0.671]}, "series": ["Guests on N's site in Al7BN8 (Cm)", "H on N's site in different crystals"], "results": {"r²SCAN": {"method": {"name": "r²SCAN supercell at one k-point, searched from several starting structures in PBEsol, corrected for its size, and set against HSE06's band edges, with the energies of the states that are stable or nearly so from a larger supercell of 240 atoms", "program": "VASP 6.6.1 for the supercells and the alignment of the band edges, and our DFT code for the host's permittivities, gap in HSE06 and competing phases, with our own scripts for the search, the relaxations and the size correction", "known_error": "As it's run here, against 16 measured levels of s and p elements on a site (12 in Si or Ge), this method was 0.09 eV off on average, or 7% of the gap (34% at worst), where guessing mid-gap is 31% off. That passed our mark. It gave no value for 2 more. The tests of the method as it's run here weren't blind: the calculation, and our rules for which values count, were refined after results on those cases had been seen, though nothing was fitted to them. Formation energies were checked only for 8 interstitial 3d metals in Si, and were 0.43 eV (16%) from measured ones on average, and mostly too low.", "formation_energies": "They are VASP's, all lowered by 0.19 eV, which is our DFT code's difference from it on single points at a charge of +2, each with its own elements. That is because VASP's PAW files here are lighter."}, "values": {"host_band_gap_in_HSE06_eV": 5.08, "stable_charges": [2, 0, -1, -2], "transition_levels": [{"charges": "+2/0", "above_valence_band_eV": 2.97, "below_conduction_band_eV": 2.11}, {"charges": "0/-1", "above_valence_band_eV": 4.64, "below_conduction_band_eV": 0.44}, {"charges": "-1/-2", "above_valence_band_eV": 4.95, "below_conduction_band_eV": 0.14}], "formation_energy_with_fermi_level_at_valence_band_top_eV": {"+2": -3.46, "+1": 0.0, "0": 2.48, "-1": 7.12, "-2": 12.07}, "formation_energy_with_fermi_level_in_mid_gap_eV": 1.62, "growth_for_these_energies": {"favours_the_defect": "most", "chemical_potentials_from_elements_at_0_K_eV": {"H": -0.71, "N": -2.75}, "in_equilibrium_with": ["the phases into which the crystal would decompose, in its place", "elemental B", "H₂ gas at 1000 K and 1 bar", "solid BN from the Materials Project"]}, "unpaired_electrons": {"+2": 0, "0": 0, "-1": 1, "-2": 0}, "capture_of_a_carrier": {"charge_before": 1, "captures": "electron", "zero_phonon_line_eV": 2.6, "relaxation_energy_eV": 1.08, "mean_phonon_energy_meV": 129, "huang_rhys_factor": 8.3, "classical_barrier_to_nonradiative_capture_eV": 0.54, "emission_peak_if_radiative_eV": 1.52, "emission_width_at_300_K_eV": 0.89}}, "bader_charges": {"method": "Bader's partition of r²SCAN's density in our DFT code, on VASP's structures and spins, in units of e. They are usually much smaller than formal charges.", "doubt": "For this defect, or for many in silicon, our DFT code warned of the partition, or left some electrons in basins without a nucleus. So all these charges may be far off.", "by_the_cell's_charge": {"+2": {"guest": -0.88, "atom_that_it_replaces": -2.43, "nearest_neighbours": [{"element": "Al", "count": 3, "mean_charge": 2.47, "in_the_perfect_crystal": 2.5}]}, "0": {"guest": -0.77, "atom_that_it_replaces": -2.43, "nearest_neighbours": [{"element": "B", "count": 1, "mean_charge": 2.08, "in_the_perfect_crystal": 2.16}]}, "−1": {"guest": -0.76, "atom_that_it_replaces": -2.43, "nearest_neighbours": [{"element": "B", "count": 1, "mean_charge": 2.08, "in_the_perfect_crystal": 2.16}]}, "−2": {"guest": -0.76, "atom_that_it_replaces": -2.43, "nearest_neighbours": [{"element": "B", "count": 1, "mean_charge": 2.08, "in_the_perfect_crystal": 2.16}]}}}, "second_code": {"method": "Our DFT code repeated the stable states in r²SCAN as single points on VASP's structures and spins, with its own PAW files and its own energies of the elements. It then searched each for a lower electronic state, with the spin free and the atoms held. The structures, the band edges, any change in a larger supercell and any hydrogen-like estimate are taken from the first calculation, so those aren't checked.", "levels_above_valence_band": {"(+2/0)": {"VASP_eV": 2.97, "dft_eV": 2.99, "difference_as_percent_of_the_gap": 0.3}, "(0/−1)": {"VASP_eV": 4.64, "dft_eV": 4.64, "difference_as_percent_of_the_gap": 0.0}, "(−1/−2)": {"VASP_eV": 4.95, "dft_eV": 4.94, "difference_as_percent_of_the_gap": -0.2}}, "formation_energy_from_the_elements_in_mid_gap": {"VASP_eV": 3.85, "dft_eV": 3.66, "difference_as_percent": -4.9}, "search_by_charge": {"+2": "It found no state more than 0.05 eV lower.", "0": "It found no state more than 0.05 eV lower.", "−1": "It found no state more than 0.05 eV lower.", "−2": "It found no state more than 0.05 eV lower."}}, "g0w0": {"method": "Our DFT code ran G₀W₀ from r²SCAN, without spin–orbit coupling, on the host's own cell, with a k-mesh of 3×3×3, and on the defect's closed shells, with the supercell's 96 sites and one k-point. A closed shell's quasiparticle gives the level with the atoms held, and our own code corrects that for the cell's size, taking its charge as a point. VASP's energy of the relaxation that follows is added where an electron leaves, and subtracted where one arrives. A level that takes several electrons at once is the mean of its steps. These levels weren't converged in the cell's size or checked against measurements, and a d or f level can depend strongly on the functional from which G₀W₀ starts.", "host's_gap_eV": 5.84, "levels": {"(+2/0)": {"r²SCAN's_level_as_percent_of_HSE06's_gap": 58, "G₀W₀'s_level_above_its_valence_band_eV": 3.26, "as_percent_of_its_gap": 56, "steps": [{"from_charge": 2, "to_charge": 1, "G₀W₀'s_level_with_the_atoms_held_eV": 5.0, "r²SCAN's_relaxation_energy_eV": 1.15, "change_in_a_larger_supercell_eV": 0.08}, {"from_charge": 0, "to_charge": 1, "G₀W₀'s_level_with_the_atoms_held_eV": 1.69, "r²SCAN's_relaxation_energy_eV": 0.93, "change_in_a_larger_supercell_eV": -0.03}]}, "(0/−1)": {"r²SCAN's_level_as_percent_of_HSE06's_gap": 91, "G₀W₀'s_level_above_its_valence_band_eV": 5.09, "as_percent_of_its_gap": 87, "steps": [{"from_charge": 0, "to_charge": -1, "G₀W₀'s_level_with_the_atoms_held_eV": 5.83, "r²SCAN's_relaxation_energy_eV": 0.79, "change_in_a_larger_supercell_eV": 0.05}]}, "(−1/−2)": {"r²SCAN's_level_as_percent_of_HSE06's_gap": 97, "G₀W₀'s_level_above_its_valence_band_eV": 5.18, "as_percent_of_its_gap": 89, "steps": [{"from_charge": -2, "to_charge": -1, "G₀W₀'s_level_with_the_atoms_held_eV": 4.3, "r²SCAN's_relaxation_energy_eV": 0.87, "change_in_a_larger_supercell_eV": 0.01}]}}}}, "HSE06": {"method": {"name": "HSE06 supercell at one k-point, with the atoms relaxed from where r²SCAN left them after a search in PBEsol, and corrected for its size, with r²SCAN's changes of energy in a larger supercell of 240 atoms", "program": "Our DFT code, after the semilocal runs in VASP 6.6.1, with our own scripts for the search, the relaxations and the size correction", "known_error": "As it's run here, against 18 measured levels of s and p elements on a site (13 in Si or Ge), this method was 0.08 eV off on average, or 9% of the gap (36% at worst), and mostly too high, where guessing mid-gap is 32% off. That passed our mark. The tests of the method as it's run here weren't blind: the calculation, and our rules for which values count, were refined after results on those cases had been seen, though nothing was fitted to them."}, "values": {"host_band_gap_eV": 5.04, "stable_charges": [2, 0, -1, -2], "transition_levels": [{"charges": "+2/0", "above_valence_band_eV": 2.89, "below_conduction_band_eV": 2.15}, {"charges": "0/-1", "above_valence_band_eV": 4.59, "below_conduction_band_eV": 0.45}, {"charges": "-1/-2", "above_valence_band_eV": 4.79, "below_conduction_band_eV": 0.26}], "capture_of_a_carrier": {"charge_before": -1, "captures": "hole", "zero_phonon_line_eV": 4.59, "relaxation_energy_eV": 0.8, "mean_phonon_energy_meV": 85, "huang_rhys_factor": 9.3, "classical_barrier_to_nonradiative_capture_eV": 4.52, "emission_peak_if_radiative_eV": 3.79, "emission_width_at_300_K_eV": 0.64}}}, "DD-RSH-CAM": {"method": {"name": "DD-RSH-CAM supercell at one k-point, with the atoms relaxed from where r²SCAN left them after a search in PBEsol, and corrected for its size, with r²SCAN's changes of energy in a larger supercell of 240 atoms", "program": "Our DFT code, after the semilocal runs in VASP 6.6.1, with our own scripts for the search, the relaxations and the size correction", "known_error": "As it's run here, against 16 measured levels of s and p elements on a site (13 in Si or Ge), this method was 0.10 eV off on average, or 10% of the gap (42% at worst), and mostly too high, where guessing mid-gap is 31% off. That passed our mark. It gave no value for 2 more. The tests of the method as it's run here weren't blind: the calculation, and our rules for which values count, were refined after results on those cases had been seen, though nothing was fitted to them."}, "values": {"host_band_gap_eV": 5.89, "stable_charges": [2, 0, -1, -2], "transition_levels": [{"charges": "+2/0", "above_valence_band_eV": 3.51, "below_conduction_band_eV": 2.39}, {"charges": "0/-1", "above_valence_band_eV": 5.19, "below_conduction_band_eV": 0.7}, {"charges": "-1/-2", "above_valence_band_eV": 5.39, "below_conduction_band_eV": 0.5}], "capture_of_a_carrier": {"charge_before": -1, "captures": "hole", "zero_phonon_line_eV": 5.19, "relaxation_energy_eV": 0.81, "mean_phonon_energy_meV": 86, "huang_rhys_factor": 9.3, "classical_barrier_to_nonradiative_capture_eV": 5.97, "emission_peak_if_radiative_eV": 4.39, "emission_width_at_300_K_eV": 0.64}}}}, "agreement": "The functionals r²SCAN, HSE06 and DD-RSH-CAM agree that this defect can turn positive (a donor level) or negative (an acceptor level), and that it is stable at a charge of +2, 0, −1 and −2. A level counts here however deep it is, and needn't dope the crystal. Of the levels that can be compared, (−1/−2) differs most: r²SCAN, HSE06 and DD-RSH-CAM put it 97%, 95% and 92% of the way up their gaps, and differ by 5% of the gap. These results aren't independent: the hybrids start from r²SCAN's structures and spins, or from each other's, and try no other charge, and r²SCAN takes HSE06's band edges.", "formation_energy_from_the_elements_in_mid_gap": {"about": "The guest comes from its element at 0 K, and any atom that it replaces returns to its own, so no compound limits their chemical potentials. The Fermi level is in the middle of HSE06's gap, and each method has its own lowest charge there. The elements have r²SCAN's structures and magnetic orders in each method, but for weak moments and moves worth under 0.05 eV, and any change that r²SCAN found in a larger supercell is added in each. Unless it's noted otherwise, the r²SCAN and rev-vdW-DF2 values are VASP's, shifted by our DFT code's difference from it on single points in r²SCAN. The HSE06 value comes from the same code and supercells as its levels, with no dispersion forces. The rev-vdW-DF2 value comes from single points in VASP on r²SCAN's structures and spins, at each charge within 0.5 eV of the lowest in r²SCAN. HSE06's and rev-vdW-DF2's formation energies haven't been checked against measurements.", "r²SCAN": {"program": "VASP, shifted towards our DFT code", "charge": 2, "energy_eV": 3.66}, "HSE06": {"program": "our DFT code", "charge": 2, "energy_eV": 3.54, "by_charge_with_fermi_level_at_valence_band_top_eV": {"+2": -1.5, "0": 4.28, "−1": 8.87, "−2": 13.66}}, "rev-vdW-DF2": {"program": "VASP, shifted towards our DFT code", "charge": 2, "energy_eV": 3.71}, "agreement": {"on_the_sign": "they agree", "spread_eV": 0.17, "spread_as_percent_of_the_mean_size": 5}}, "explaining_quantities": {"about": "These are for the first supercell, and the charges that came out stable, except those whose energy is only an estimate. Each functional relaxes from the last one's structure, and stops once it's predicted to gain under 8 meV more (16 in r²SCAN, after its first step), so distances may be a few hundredths of an Å off its own minimum, or still the last one's. One k-point can split bonds that should be equal, by as much as 6% for a soft centre in a narrow gap, and so a splitting of that size doesn't show a real distortion. A guest's move off its site may be false too. Orbitals are Kohn–Sham ones at the supercell's one k-point, which misses the band edges, and count from that functional's own valence-band top with no correction for the cell's charge, so they aren't transition levels. The nearest atoms needn't all be bonded.", "host_band_edges_on_r²SCAN's_structure_with_the_mean_potentials_aligned": {"r²SCAN": {"valence_band_top_eV": 0.0, "conduction_band_bottom_eV": 4.35}, "HSE06": {"valence_band_top_eV": -0.65, "conduction_band_bottom_eV": 4.43}}, "host_static_permittivity_in_r²SCAN_principal_values": [8.9, 9.5, 9.6], "r²SCAN": {"moments_and_shares": "within VASP's atomic spheres", "nearest_atoms_of_the_replaced_atom_Å": {"B": [1.63], "Al": [1.89, 1.91, 1.91]}, "by_charge": {"+2": {"no_atom_moved_in_this_functional": true, "nearest_atoms_Å": {"Al": [1.91, 1.94, 1.95], "B": [2.65]}, "guest_off_its_site_Å": 0.48, "largest_move_of_a_host_atom_Å": 0.55, "the_cell's_moment_μB": 0, "highest_filled_orbital": {"eV": -0.23, "percent_on_the_guest": 0}, "lowest_empty_orbital": {"eV": 4.18, "percent_on_the_guest": 2}}, "0": {"nearest_atoms_Å": {"B": [1.21], "N": [2.26, 2.27, 2.27]}, "guest_off_its_site_Å": 0.73, "largest_move_of_a_host_atom_Å": 0.31, "the_cell's_moment_μB": 0, "highest_filled_orbital": {"eV": 1.54, "percent_on_the_guest": 12}, "lowest_empty_orbital": {"eV": 4.34, "percent_on_the_guest": 1}}, "-1": {"nearest_atoms_Å": {"B": [1.21], "N": [2.25, 2.26], "Al": [2.28]}, "guest_off_its_site_Å": 0.75, "largest_move_of_a_host_atom_Å": 0.32, "the_cell's_moment_μB": 1, "moment_on_the_guest_μB": 0.0, "highest_filled_orbital": {"eV": 3.31, "percent_on_the_guest": 2}, "lowest_empty_orbital": {"eV": 4.45, "percent_on_the_guest": 1}}, "-2": {"nearest_atoms_Å": {"B": [1.21], "N": [2.25, 2.25, 2.32]}, "guest_off_its_site_Å": 0.78, "largest_move_of_a_host_atom_Å": 0.34, "the_cell's_moment_μB": 0, "highest_filled_orbital": {"eV": 3.19, "percent_on_the_guest": 2}, "lowest_empty_orbital": {"eV": 4.96, "percent_on_the_guest": 0}}}}, "HSE06": {"moments_and_shares": "Hirshfeld's and Voronoi's, in our DFT code", "nearest_atoms_of_the_replaced_atom_Å": {"B": [1.63], "Al": [1.89, 1.91, 1.91]}, "by_charge": {"+2": {"nearest_atoms_Å": {"Al": [1.92, 1.95, 1.96], "B": [2.68]}, "guest_off_its_site_Å": 0.5, "largest_move_of_a_host_atom_Å": 0.55, "the_cell's_moment_μB": 0, "highest_filled_orbital": {"eV": -0.24, "percent_on_the_guest": 0}, "lowest_empty_orbital": {"eV": 5.02, "percent_on_the_guest": 18}}, "0": {"nearest_atoms_Å": {"B": [1.2], "N": [2.26, 2.27, 2.27]}, "guest_off_its_site_Å": 0.73, "largest_move_of_a_host_atom_Å": 0.31, "the_cell's_moment_μB": 0, "highest_filled_orbital": {"eV": 1.73, "percent_on_the_guest": 13}, "lowest_empty_orbital": {"eV": 5.08, "percent_on_the_guest": 5}}, "-1": {"nearest_atoms_Å": {"B": [1.21], "N": [2.25, 2.26], "Al": [2.28]}, "guest_off_its_site_Å": 0.74, "largest_move_of_a_host_atom_Å": 0.31, "the_cell's_moment_μB": 1, "moment_on_the_guest_μB": 0.01, "highest_filled_orbital": {"eV": 3.71, "percent_on_the_guest": 4}, "lowest_empty_orbital": {"eV": 5.12, "percent_on_the_guest": 4}}, "-2": {"nearest_atoms_Å": {"B": [1.2], "N": [2.25, 2.25, 2.32]}, "guest_off_its_site_Å": 0.77, "largest_move_of_a_host_atom_Å": 0.34, "the_cell's_moment_μB": 0, "highest_filled_orbital": {"eV": 3.49, "percent_on_the_guest": 3}, "lowest_empty_orbital": {"eV": 5.66, "percent_on_the_guest": 4}}}}, "DD-RSH-CAM": {"moments_and_shares": "Hirshfeld's and Voronoi's, in our DFT code", "nearest_atoms_of_the_replaced_atom_Å": {"B": [1.63], "Al": [1.89, 1.91, 1.91]}, "by_charge": {"+2": {"nearest_atoms_Å": {"Al": [1.93, 1.96, 1.96], "B": [2.69]}, "guest_off_its_site_Å": 0.5, "largest_move_of_a_host_atom_Å": 0.56, "the_cell's_moment_μB": 0, "highest_filled_orbital": {"eV": -0.25, "percent_on_the_guest": 0}, "lowest_empty_orbital": {"eV": 5.92, "percent_on_the_guest": 18}}, "0": {"nearest_atoms_Å": {"B": [1.2], "N": [2.26, 2.27, 2.27]}, "guest_off_its_site_Å": 0.74, "largest_move_of_a_host_atom_Å": 0.31, "the_cell's_moment_μB": 0, "highest_filled_orbital": {"eV": 1.95, "percent_on_the_guest": 13}, "lowest_empty_orbital": {"eV": 6.01, "percent_on_the_guest": 5}}, "-1": {"nearest_atoms_Å": {"B": [1.21], "N": [2.25, 2.25], "Al": [2.3]}, "guest_off_its_site_Å": 0.75, "largest_move_of_a_host_atom_Å": 0.32, "the_cell's_moment_μB": 1, "moment_on_the_guest_μB": 0.01, "highest_filled_orbital": {"eV": 3.97, "percent_on_the_guest": 5}, "lowest_empty_orbital": {"eV": 6.06, "percent_on_the_guest": 4}}, "-2": {"nearest_atoms_Å": {"B": [1.2], "N": [2.24, 2.25, 2.32]}, "guest_off_its_site_Å": 0.78, "largest_move_of_a_host_atom_Å": 0.34, "the_cell's_moment_μB": 0, "highest_filled_orbital": {"eV": 3.76, "percent_on_the_guest": 3}, "lowest_empty_orbital": {"eV": 6.58, "percent_on_the_guest": 4}}}}}, "structure": {"host": {"relaxed_in": "r²SCAN", "relaxed_by": "our DFT code", "cell": {"a": 9.766, "b": 6.092, "c": 7.183, "beta": 132.7}, "sites": [["Al", "2a", 0, 0, 0], ["Al", "2a", 0.0951, 0, 0.6771], ["Al", "2a", 0.5158, 0, 0.004], ["Al", "4b", 0.2637, 0.2519, 0.5113], ["Al", "4b", 0.3422, 0.2447, 0.1726], ["B", "2a", 0.5887, 0, 0.6741], ["N", "2a", 0.3234, 0, 0.0039], ["N", "2a", 0.4203, 0, 0.671], ["N", "2a", 0.7938, 0, 0.9766], ["N", "2a", 0.9055, 0, 0.6749], ["N", "4b", 0.0727, 0.2707, 0.5221], ["N", "4b", 0.1504, 0.2458, 0.1743]], "starting_structure": "an ordered model of a disordered alloy, made by putting other elements into a structure from the Materials Project or the Crystallography Open Database and relaxing it with the learned potential PET-OMat"}, "defect_in_r²SCAN": {"supercell_vectors_Å": [[9.766, 0.0, 0.005], [4.883, -9.137, 0.003], [-0.018, 0.0, -10.558]], "the_16_nearest_atoms_from_the_guest_by_charge_Å": {"+2": [["Al", -0.32, 0.0, 1.88], ["Al", -0.41, -1.66, -0.91], ["Al", -0.41, 1.67, -0.92], ["B", 2.65, 0.0, 0.02], ["Al", -2.74, 0.0, 0.03], ["N", -2.14, 0.0, 1.77], ["N", -2.26, -1.65, -0.8], ["N", -2.26, 1.66, -0.79], ["N", 0.27, -1.47, -2.59], ["N", 0.28, 1.48, -2.59], ["N", 0.32, -3.01, 0.03], ["N", 0.32, 3.01, 0.03], ["N", 0.29, -1.53, 2.64], ["N", 0.29, 1.54, 2.64], ["N", 2.67, 0.0, 1.57], ["N", 2.73, -1.35, -0.75]], "0": [["B", 1.21, -0.01, 0.04], ["N", 1.61, 1.4, -0.76], ["N", 1.54, -0.01, 1.67], ["N", 1.61, -1.42, -0.75], ["Al", -1.56, -0.02, 1.74], ["Al", -1.64, 1.47, -0.8], ["Al", -1.64, -1.5, -0.8], ["N", -0.94, 1.46, -2.53], ["N", -0.9, 2.95, 0.04], ["N", -0.94, -1.49, -2.53], ["Al", 0.96, 1.47, -2.56], ["N", -0.9, -2.98, 0.04], ["Al", 0.96, -1.5, -2.56], ["Al", 0.96, 2.99, 0.06], ["Al", 0.96, -3.02, 0.06], ["N", -0.93, 1.49, 2.64]], "-1": [["B", 1.21, -0.01, 0.09], ["N", 1.63, 1.41, -0.67], ["N", 1.63, -1.42, -0.67], ["Al", -1.67, 1.39, -0.71], ["Al", -1.67, -1.4, -0.72], ["N", 1.53, -0.01, 1.74], ["Al", -1.58, 0.0, 1.85], ["N", -0.91, 1.5, -2.45], ["N", -0.91, -1.51, -2.45], ["Al", 0.97, 1.49, -2.47], ["Al", 0.97, -1.5, -2.47], ["N", -0.91, 2.92, 0.13], ["N", -0.92, -2.93, 0.13], ["Al", 0.95, 2.98, 0.15], ["Al", 0.94, -2.99, 0.15], ["Al", 0.95, 1.52, 2.76]], "-2": [["B", 1.2, 0.0, 0.1], ["N", 1.63, 1.41, -0.64], ["N", 1.63, -1.42, -0.64], ["N", 1.5, 0.0, 1.77], ["Al", -1.74, 1.39, -0.7], ["Al", -1.74, -1.4, -0.7], ["Al", -1.62, 0.0, 1.84], ["N", -0.91, 1.51, -2.42], ["N", -0.91, -1.51, -2.42], ["Al", 0.96, 1.49, -2.44], ["Al", 0.96, -1.5, -2.44], ["N", -0.94, 2.91, 0.15], ["N", -0.94, -2.92, 0.16], ["Al", 0.92, 2.97, 0.18], ["Al", 0.92, -2.97, 0.18], ["Al", 0.92, 1.51, 2.79]]}}}, "notes": {"on all the methods": ["Charges from +2 to −2 were calculated, in a supercell of 96 atoms whose images lie 9.8 Å apart. There, at one mean-value k-point, away from Γ, VASP relaxed 156 defect structures with PBEsol, and then, with r²SCAN, the best at each charge that the defect held. A relaxation stops, often at its first step in the second functional, once it is predicted to gain under 4 meV more in the first or 8 meV in the second (16 after its first step), and that gain is counted. One that runs out of steps may have up to 50 meV left. The size correction (after Kumagai and Oba) uses a static permittivity of 8.9 to 9.6 by axis. Of the structures in PBEsol, 52 began from random distortions on the reported site, at charges of +2, +1, 0, −1 and −2. Where PBEsol left other forms near the best there, the lowest few were relaxed in r²SCAN too. Last, three in PBEsol began from the best structure of a nearby charge. That stage found no clearly lower state that is counted. Each of three sites of N had its own search through the charges. The numbers here are for the site N2, on which the defect costs least in r²SCAN, to within 0.05 eV, at a charge of 0. Of the six sites that N has, only three were calculated.", "The levels on the other sites are only for information, and are from r²SCAN's energies in the first supercell, counted from HSE06's valence-band top. On N6 it costs 1.26 eV more in mid-gap, and has (+2/0) at 2.76 eV; (0/−1) at 4.61 eV; (−1/−2) at 5.07 eV. On N4 it costs 1.52 eV more in mid-gap, and has (+2/0) at 2.88 eV; (0/−1) at 4.66 eV.", "Only the nearest neighbours are listed, so longer bonds may be left out.", "An element's sites are numbered in the order in which the structure lists them.", "Every value leaves out spin–orbit coupling, which in r²SCAN hardly changes the host's gap.", "The host was relaxed with its symmetry kept. On a coarser k-mesh that both codes took, VASP's gap with the supercell's PAW files differs from our DFT code's in HSE06 by −0.005 eV (−0.1%), and in DD-RSH-CAM by −0.019 eV (−0.3%).", "DD-RSH-CAM's share of exact exchange comes from the electronic permittivity in r²SCAN, and wasn't made self-consistent. Fitted to the screening in the random-phase approximation on r²SCAN's bands, its inverse range is 1.45 Å⁻¹.", "The search can still miss a lower structure. In 91 settled defects of a random sample, twelve further random starting structures at each charge that they held lowered the least energy at some Fermi level by over 0.1 eV in 11, in r²SCAN's first supercell. The median of those falls was 0.4 eV (17% of the gap), and the largest 1.9 eV. Counting unstable charges too, 27 of 424 states fell by over 0.1 eV. This record's values include no such further random structures.", "To scale any error here, 0.1 eV is 2% of this crystal's gap in HSE06. The tests and other runs of ours that the methods' notes cite mostly used earlier builds of the programs."], "on r²SCAN": ["Aligned by the mean electrostatic potential, HSE06's valence-band top lies 0.65 eV below r²SCAN's, and its conduction-band bottom 0.08 eV above r²SCAN's, whose gap is 4.35 eV with the supercell's settings. Unless it is said below, a deep level stays put while those edges move, so its depth changes by that edge's shift.", "With r²SCAN, VASP also relaxed the states that are stable or nearly so in a larger supercell, of 240 atoms whose images lie 14.4 Å apart, and corrected them likewise. That changed their energies by −0.08 eV at +2, 0.00 eV at +1, −0.03 eV at 0, +0.02 eV at −1 and +0.04 eV at −2. The results include those changes, while the structures and the relaxation that follows a capture are the first cell's. Any other charge takes the change of the nearest one that was repeated. Counting from the valence-band top, the first cell alone gave (+2/0) at 2.95 eV; (0/−1) at 4.59 eV; (−1/−2) at 4.93 eV.", "The level (+2/0) takes more than one electron at once (negative U), and there the charge +1 lies 0.49 eV higher.", "At a charge of +2, it has 3 Al at 1.91 to 1.95 Å, where N had 1 B at 1.63 Å and 3 Al at 1.90 Å (of which 1 B is now 2.65 Å away), and lies 0.5 Å off the site. At a charge of 0, it has 1 B at 1.21 Å, where N had 1 B at 1.63 Å and 3 Al at 1.90 Å (of which 3 Al are now 2.34 Å away), and lies 0.7 Å off the site. At a charge of −1, with one unpaired electron, it has 1 B at 1.21 Å, where N had 1 B at 1.63 Å and 3 Al at 1.90 Å (of which 3 Al are now 2.28 to 2.43 Å away), and lies 0.7 Å off the site. At a charge of −2, it has 1 B at 1.21 Å, where N had 1 B at 1.63 Å and 3 Al at 1.90 Å (of which 3 Al are now 2.33 to 2.45 Å away), and lies 0.8 Å off the site.", "These energies put the crystal 135 meV per atom above its competing phases of other formulas, so it is taken as level with them, which narrows the chemical potentials' range or fixes them.", "At a charge of +1 the defect can capture an electron from the conduction-band bottom, which frees 2.60 eV. The atoms then move, by 1.5 amu^½ Å in mass-weighted distance, and give 1.08 eV to phonons, so the emission peaks at 1.52 eV. Of that relaxation, 0.24 eV is the correction for the cell's size, mostly for the ions' polarisation beyond it. The motion and its forces are only those within the cell. By the forces that set off that motion, the phonons' mean energy is 129 meV, and so the Huang–Rhys factor is 8.3. That makes the band 0.88 eV wide at half its height in the cold, and 0.89 eV at 300 K. The two states' parabolas cross 0.54 eV up, which is the classical barrier to capture without light. Any error in HSE06's gap passes into these energies. This capture is at the level (+1/0), 2.48 eV above the valence-band top and 2.60 eV below the conduction-band bottom. That isn't among the levels above, since the state at a charge of +1 misses being stable by 0.49 eV where it comes nearest. In that state, with one unpaired electron and 49% of the atoms' spin on one B, one H and two N, it has 1 B at 1.35 Å, where N had 1 B at 1.63 Å and 3 Al at 1.90 Å (of which 3 Al are now 2.22 to 2.35 Å away), and lies 0.6 Å off the site. Stiff modes rule the phonons' mean energy, so the Huang–Rhys factor is a lower bound. The electron is taken from its band's edge, though by this method it first traps itself in this crystal, by perhaps 0.32 eV, which would lower the zero-phonon line by as much. In our tests of an earlier version of this method in GaN, emission peaks were 0.15 to 0.9 eV too low, or 4 to 26% of its gap.", "That near the conduction-band bottom, and at so high a charge, (−1/−2) may not lie in the gap at all, given the error of the correction for the cell's size.", "H₂ and N₂ are taken as no richer than at 1000 K and 1 bar, and all else is at 0 K. With the Fermi level less than 1.73 eV above the valence-band top its energy is below zero, so it would form until it had pushed the Fermi level back. No growth is in equilibrium with so unstable a crystal. ", "By this method, the last electron at a charge of −1 and −2 is bound hardly more deeply, if at all, than one that traps itself in the perfect crystal, which gains perhaps 0.32 eV with its self-interaction avoided. So it may belong or pass to the host, and those charges may not be stable. HSE06 often makes so wide a gap too narrow, by a few tenths of an eV or, in the widest, by over 2 eV, so levels may lie further from one edge or both than is given, and one just inside the true gap may be missed. The edges' error also passes into the formation energies of charged states, and of those with a shallow or localised carrier.", "The chemical potentials rest on energies at 0 K in r²SCAN, by our DFT code, of the elements, the host and any competing phases, each relaxed within its symmetry and searched for lower magnetic states in small cells. Those phases were picked from lists of known and predicted crystals by earlier calculations and learned potentials' estimates, so one may have been missed. Unmeasured cells that seem to be only the host with a little of the guest weren't counted."], "on HSE06": ["Our DFT code then relaxed the perfect cell and five of the defect's structures in HSE06, on the same lattice. The perfect cell's atoms moved by up to 0.01 Å, which gained 0.01 eV, and the defect's structures were given the same moves beforehand. The valence-band top and the gap of 5.04 eV are HSE06's by our DFT code for the crystal's own cell, whose atoms were relaxed likewise, but on a k-mesh and with its symmetry kept. That narrowed the gap by 0.04 eV.", "At each structure's end our DFT code searched for a lower electronic state, with the net spin free. The atoms were held in that search, so it can miss a state that is lower only once they have moved. For the states that count it found none more than 0.03 eV lower.", "With r²SCAN, VASP also relaxed the states that are stable or nearly so in a larger supercell, of 240 atoms whose images lie 14.4 Å apart, and corrected them likewise. That changed their energies by −0.08 eV at +2, 0.00 eV at +1, −0.03 eV at 0, +0.02 eV at −1 and +0.04 eV at −2. HSE06 wasn't run in that cell, and its energies at those charges are given the same changes. Any other charge takes the change of the nearest one that was repeated.", "As the Fermi level rises through the gap, the defect's charge goes from +2 to 0, then −1, then −2. (+2/0) lies 2.89 eV above the valence-band top and 2.15 eV below the conduction-band bottom. It takes more than one electron at once (negative U), and there the charge +1 lies 0.58 eV higher. (0/−1) lies 4.59 eV above the valence-band top and 0.45 eV below the conduction-band bottom. (−1/−2) lies 4.79 eV above the valence-band top and 0.26 eV below the conduction-band bottom.", "Counting from the valence-band top, the study from r²SCAN's energies, in HSE06's gap of 5.08 eV on r²SCAN's structure, has (+2/0) at 2.97 eV; (0/−1) at 4.64 eV; (−1/−2) at 4.95 eV.", "At a charge of +2, it has 3 Al at 1.92 to 1.96 Å, where N had 1 B at 1.63 Å and 3 Al at 1.90 Å (of which 1 B is now 2.68 Å away), and lies 0.5 Å off the site. At a charge of 0, it has 1 B at 1.20 Å, where N had 1 B at 1.63 Å and 3 Al at 1.90 Å (of which 3 Al are now 2.34 Å away), and lies 0.7 Å off the site. At a charge of −1, with one unpaired electron and 42% of the atoms' spin on four Al, it has 1 B at 1.21 Å, where N had 1 B at 1.63 Å and 3 Al at 1.90 Å (of which 3 Al are now 2.28 to 2.43 Å away), and lies 0.7 Å off the site. At a charge of −2, it has 1 B at 1.20 Å, where N had 1 B at 1.63 Å and 3 Al at 1.90 Å (of which 3 Al are now 2.34 to 2.44 Å away), and lies 0.8 Å off the site.", "The defect's own relaxation in HSE06 gained 0.01 eV at +2, 0.01 eV at +1, 0.01 eV at 0, 0.01 eV at −1 and 0.02 eV at −2.", "At a charge of −1 the defect can capture a hole from the valence-band top, which frees 4.59 eV. The atoms then move, by 1.3 amu^½ Å in mass-weighted distance, and give 0.80 eV to phonons, so the emission peaks at 3.79 eV. Of that relaxation, 0.23 eV is the correction for the cell's size, mostly for the ions' polarisation beyond it. The motion and its forces are only those within the cell. By the forces that set off that motion, the phonons' mean energy is 85 meV, and so the Huang–Rhys factor is 9.3. That makes the band 0.61 eV wide at half its height in the cold, and 0.64 eV at 300 K. The two states' parabolas cross 4.5 eV up, which is the classical barrier to capture without light. Any error in HSE06's gap passes into these energies. Stiff modes rule the phonons' mean energy, so the Huang–Rhys factor is a lower bound. This hybrid's light, as it's calculated here, wasn't checked against measurement.", "That near the conduction-band bottom, and at so high a charge, (−1/−2) may not lie in the gap at all, given the error of the correction for the cell's size.", "The charge −1 is stable by only 0.10 eV, which is within this method's error, so it may not be stable at all. In the study in r²SCAN, the last electron at a charge of −1 and −2 is bound hardly more deeply, if at all, than one that traps itself in the perfect crystal, which gains perhaps 0.32 eV with its self-interaction avoided. So it may belong or pass to the host, and those charges may not be stable. HSE06 often makes so wide a gap too narrow, by a few tenths of an eV or, in the widest, by over 2 eV, so levels may lie further from one edge or both than is given, and one just inside the true gap may be missed."], "on DD-RSH-CAM": ["Our DFT code then relaxed the perfect cell and five of the defect's structures in DD-RSH-CAM, on the same lattice. The perfect cell's atoms hardly moved. The valence-band top and the gap of 5.89 eV are DD-RSH-CAM's by our DFT code for the crystal's own cell, whose atoms were relaxed likewise, but on a k-mesh and with its symmetry kept. That hardly changed the gap. DD-RSH-CAM's share of exact exchange falls from 100% at short range to 23% at long range, which is the inverse of the crystal's electronic permittivity, and is half way between at 0.3 Å.", "At each structure's end our DFT code searched for a lower electronic state, with the net spin free. The atoms were held in that search, so it can miss a state that is lower only once they have moved. For the states that count it found none more than 0.03 eV lower.", "With r²SCAN, VASP also relaxed the states that are stable or nearly so in a larger supercell, of 240 atoms whose images lie 14.4 Å apart, and corrected them likewise. That changed their energies by −0.08 eV at +2, 0.00 eV at +1, −0.03 eV at 0, +0.02 eV at −1 and +0.04 eV at −2. DD-RSH-CAM wasn't run in that cell, and its energies at those charges are given the same changes. Any other charge takes the change of the nearest one that was repeated.", "As the Fermi level rises through the gap, the defect's charge goes from +2 to 0, then −1, then −2. (+2/0) lies 3.51 eV above the valence-band top and 2.39 eV below the conduction-band bottom. It takes more than one electron at once (negative U), and there the charge +1 lies 0.61 eV higher. (0/−1) lies 5.19 eV above the valence-band top and 0.70 eV below the conduction-band bottom. (−1/−2) lies 5.39 eV above the valence-band top and 0.50 eV below the conduction-band bottom.", "Counting from the valence-band top, the study from r²SCAN's energies, in HSE06's gap of 5.1 eV, has (+2/0) at 2.97 eV; (0/−1) at 4.64 eV; (−1/−2) at 4.95 eV. That puts (+2/0) 2.11 eV, (0/−1) 0.44 eV and (−1/−2) 0.14 eV below HSE06's conduction-band bottom.", "At a charge of +2, it has 3 Al at 1.93 to 1.96 Å, where N had 1 B at 1.63 Å and 3 Al at 1.90 Å (of which 1 B is now 2.69 Å away), and lies 0.5 Å off the site. At a charge of 0, it has 1 B at 1.20 Å, where N had 1 B at 1.63 Å and 3 Al at 1.90 Å (of which 3 Al are now 2.37 Å away), and lies 0.7 Å off the site. At a charge of −1, with one unpaired electron and 42% of the atoms' spin on four Al, it has 1 B at 1.21 Å, where N had 1 B at 1.63 Å and 3 Al at 1.90 Å (of which 3 Al are now 2.30 to 2.45 Å away), and lies 0.8 Å off the site. At a charge of −2, it has 1 B at 1.20 Å, where N had 1 B at 1.63 Å and 3 Al at 1.90 Å (of which 3 Al are now 2.35 to 2.46 Å away), and lies 0.8 Å off the site.", "The defect's own relaxation in DD-RSH-CAM gained 0.03 eV at +2, 0.02 eV at +1, 0.02 eV at 0, 0.02 eV at −1 and 0.03 eV at −2.", "At a charge of −1 the defect can capture a hole from the valence-band top, which frees 5.19 eV. The atoms then move, by 1.3 amu^½ Å in mass-weighted distance, and give 0.81 eV to phonons, so the emission peaks at 4.39 eV. Of that relaxation, 0.23 eV is the correction for the cell's size, mostly for the ions' polarisation beyond it. The motion and its forces are only those within the cell. By the forces that set off that motion, the phonons' mean energy is 86 meV, and so the Huang–Rhys factor is 9.3. That makes the band 0.62 eV wide at half its height in the cold, and 0.64 eV at 300 K. The two states' parabolas cross 6.0 eV up, which is the classical barrier to capture without light. Any error in DD-RSH-CAM's gap passes into these energies. Stiff modes rule the phonons' mean energy, so the Huang–Rhys factor is a lower bound. This hybrid's light, as it's calculated here, wasn't checked against measurement.", "The charge −1 is stable by only 0.10 eV, which is within this method's error, so it may not be stable at all. In the study in r²SCAN, the last electron at a charge of −1 and −2 is bound hardly more deeply, if at all, than one that traps itself in the perfect crystal, which gains perhaps 0.32 eV with its self-interaction avoided. So it may belong or pass to the host, and those charges may not be stable."]}, "run_times": ["HSE06 single point, with a search for lower states, in our DFT code, 2 runs (96 atoms): 132 to 156 s each on 8 vCPUs (AMD EPYC, Intel Xeon).", "HSE06 relaxation, with a search for lower states, in our DFT code, 6 runs (96 atoms): 151 to 1,145 s each on 8 vCPUs (AMD EPYC, Intel Xeon).", "HSE06 band edges of the host in our DFT code (16 atoms): 18 s on 16 vCPUs (AMD EPYC).", "HSE06 relaxation of the host's own cell in our DFT code (16 atoms): 50 s on 8 vCPUs (AMD EPYC).", "HSE06 band edges of the host in our DFT code (16 atoms): 128 s on 8 vCPUs (Intel Xeon).", "DD-RSH-CAM single point, with a search for lower states, in our DFT code, 2 runs (96 atoms): 243 to 250 s each on 8 vCPUs (AMD EPYC, Intel Xeon).", "DD-RSH-CAM relaxation, with a search for lower states, in our DFT code, 6 runs (96 atoms): 151 to 1,542 s each on 8 vCPUs (AMD EPYC, Intel Xeon).", "DD-RSH-CAM band edges of the host in our DFT code (16 atoms): 27 s on 16 vCPUs (AMD EPYC).", "DD-RSH-CAM relaxation of the host's own cell in our DFT code (16 atoms): 93 s on 8 vCPUs (AMD EPYC).", "DD-RSH-CAM band edges of the host in our DFT code (16 atoms): 83 s on 8 vCPUs (AMD EPYC).", "HSE06 single point of a reference in our DFT code, 2 runs (2 atoms): 5 to 8 s each on 8 vCPUs (AMD EPYC).", "r²SCAN single point, with a search for lower states, in our DFT code, 5 runs (96 atoms): 30 to 202 s each on 8 vCPUs (AMD EPYC, Intel Xeon).", "r²SCAN single point of a reference in our DFT code, 2 runs (2 atoms): 3 to 4 s each on 8 vCPUs (AMD EPYC).", "G₀W₀ of the host in our DFT code (16 atoms): 20 s on 16 vCPUs (AMD EPYC).", "G₀W₀ of a doped supercell in our DFT code, 3 runs (96 atoms): 41 to 58 s each on 16 vCPUs (AMD EPYC)."]}